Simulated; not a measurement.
{"series": "Hf(CH3O)(MeCp)* → Hf(CH3O)* + (MeCp)* (MeCp is methylcyclopentadienyl, C6H7), on the clean faces of conductors", "what_changes": "the face", "about": "These values are gathered from the members' own records, and the series may have further members that aren't given here. A pair of members is compared in the methods that have both. The methods disagree on it if two put it in opposite orders, each by more than any stated margin, and it's otherwise too close to tell if one is within that margin. Signs are counted likewise. A percentage is null where the mean size is within the margin. Agreement between methods doesn't show that they're right.", "quantities": [{"quantity": "the reaction's energy, in eV", "methods_and_checks": ["Plane-wave PAW DFT. rev-vdW-DF2 made the structures and vibrations, from starts that learned potentials proposed, and r²SCAN+rVV10, optB88-vdW and RPBE are single points on those structures. optB88-vdW is close kin to rev-vdW-DF2, so their agreement shows little, and RPBE has no dispersion, so it binds large fragments too weakly. A star marks what is adsorbed. Each fragment is alone in its cell on a clean face, where a film that grows is crowded and rough. Energies are electronic, with no zero-point energy unless they say so. Against 9 binding energies of H, O and small molecules on Ru, Rh and Ir, derived from measurements, the mean absolute error was 0.33 eV (29% of the mean size) in rev-vdW-DF2, 0.49 (43%) in r²SCAN+rVV10, 0.33 (29%) in optB88-vdW and 0.29 (25%) in RPBE. In rev-vdW-DF2, all of them were too strong. RPBE's error is mostly that of NH₃ and two alkanes, which it binds too weakly or not at all. In rev-vdW-DF2, 7 differences between them of over 0.2 eV (0.61 on average) were 25% off, and 100% had the right sign. So rev-vdW-DF2 missed our pass mark (0.2 eV and 25%, with differences under 50% off and 85% right in sign). Trends between faces are barely tested. No measured case had a halogen, a precursor or a large ligand, or was on Mo or a compound. In all 26 whole reactions that were checked against tabulated enthalpies (of metal halides, carbonyls and RuO₄), all four methods put the way from the gaseous precursor to the film too far uphill, by a mean 1.6 to 1.9 eV a molecule (47% to 57% of the mean size). Their spread doesn't show this error, and how it's shared among the steps is unknown."], "members": [{"member": "HfN(100)", "rev-vdW-DF2": 1.45, "r²SCAN+rVV10": 1.36, "optB88-vdW": 1.35, "RPBE": 1.62}, {"member": "HfSi(210)", "rev-vdW-DF2": 1.54, "r²SCAN+rVV10": 1.87, "optB88-vdW": 1.53, "RPBE": 1.69}], "agreement": {"margin": 0.05, "all methods but RPBE": {"on_each_member's_sign": {"agree": 2, "disagree": 0}, "on_each_pair's_order": {"agree": 1, "disagree": 0}}, "all methods": {"on_each_member's_sign": {"agree": 2, "disagree": 0}, "on_each_pair's_order": {"agree": 1, "disagree": 0}}, "r²SCAN+rVV10 against rev-vdW-DF2": {"on_each_member's_sign": {"agree": 2, "disagree": 0}, "on_each_pair's_order": {"agree": 1, "disagree": 0}, "mean_difference": 0.12, "mean_absolute_difference_as_percent_of_the_mean_size": 14.0, "mean_absolute_difference_in_changes_between_members_as_percent_of_their_mean_size": 466.7}, "optB88-vdW against rev-vdW-DF2": {"on_each_member's_sign": {"agree": 2, "disagree": 0}, "on_each_pair's_order": {"agree": 1, "disagree": 0}, "mean_difference": -0.055, "mean_absolute_difference_as_percent_of_the_mean_size": 3.7, "mean_absolute_difference_in_changes_between_members_as_percent_of_their_mean_size": 100.0}, "RPBE against rev-vdW-DF2": {"on_each_member's_sign": {"agree": 2, "disagree": 0}, "on_each_pair's_order": {"agree": 1, "disagree": 0}, "mean_difference": 0.16, "mean_absolute_difference_as_percent_of_the_mean_size": 10.7, "mean_absolute_difference_in_changes_between_members_as_percent_of_their_mean_size": 22.2}}}, {"quantity": "the barrier, as the rise from the reactants to the highest of them, the top and the products, in eV", "methods_and_checks": ["Plane-wave PAW DFT. rev-vdW-DF2 made the structures and vibrations, from starts that learned potentials proposed, and r²SCAN+rVV10, optB88-vdW and RPBE are single points on those structures. optB88-vdW is close kin to rev-vdW-DF2, so their agreement shows little, and RPBE has no dispersion, so it binds large fragments too weakly. A star marks what is adsorbed. Each fragment is alone in its cell on a clean face, where a film that grows is crowded and rough. Energies are electronic, with no zero-point energy unless they say so. Against 15 barriers of small molecules on Ru, Rh, Ir and NiAl, derived from measurements (three are those of functionals that match molecular beams, one of them RPBE), the mean absolute error was 0.41 eV (46% of the mean size) in rev-vdW-DF2, 0.50 (55%) in r²SCAN+rVV10, 0.35 (39%) in optB88-vdW and 0.16 (18%) in RPBE. On average rev-vdW-DF2 put the 7 from the gas 0.56 eV (77%) too low, the 5 splittings on the surface 0.29 eV (31%) too low and the 3 recombinations 0.28 eV (22%) too high. In rev-vdW-DF2, 29 differences between them of over 0.2 eV (0.87 on average) were 58% off, and 86% had the right sign. So rev-vdW-DF2 missed our pass mark (0.2 eV and 25%, with differences under 50% off and 85% right in sign). RPBE met it. Trends between faces are barely tested. No measured case had a halogen, a precursor or a large ligand, or was on Mo or a silicide. In all 26 whole reactions that were checked against tabulated enthalpies (of metal halides, carbonyls and RuO₄), all four methods put the way from the gaseous precursor to the film too far uphill, by a mean 1.6 to 1.9 eV a molecule (47% to 57% of the mean size). Their spread doesn't show this error, and how it's shared among the steps is unknown."], "members": [{"member": "HfN(100)", "rev-vdW-DF2": 2.04, "r²SCAN+rVV10": 2.0, "optB88-vdW": 1.94, "RPBE": 2.26}, {"member": "HfSi(210)", "note": "The reactants are still whole on both sides of this saddle, so it only changes how they're bound. ", "rev-vdW-DF2": 2.08, "r²SCAN+rVV10": 2.31, "optB88-vdW": 2.02, "RPBE": 2.31}], "agreement": {"margin": 0.05, "all methods but RPBE": {"on_each_member's_sign": {"agree": 2, "disagree": 0}, "on_each_pair's_order": {"agree": 0, "disagree": 0, "too_close_to_tell": 1}}, "all methods": {"on_each_member's_sign": {"agree": 2, "disagree": 0}, "on_each_pair's_order": {"agree": 0, "disagree": 0, "too_close_to_tell": 1}}, "r²SCAN+rVV10 against rev-vdW-DF2": {"on_each_member's_sign": {"agree": 2, "disagree": 0}, "on_each_pair's_order": {"agree": 0, "disagree": 0, "too_close_to_tell": 1}, "mean_difference": 0.095, "mean_absolute_difference_as_percent_of_the_mean_size": 6.6, "mean_absolute_difference_in_changes_between_members_as_percent_of_their_mean_size": null}, "optB88-vdW against rev-vdW-DF2": {"on_each_member's_sign": {"agree": 2, "disagree": 0}, "on_each_pair's_order": {"agree": 0, "disagree": 0, "too_close_to_tell": 1}, "mean_difference": -0.08, "mean_absolute_difference_as_percent_of_the_mean_size": 3.9, "mean_absolute_difference_in_changes_between_members_as_percent_of_their_mean_size": null}, "RPBE against rev-vdW-DF2": {"on_each_member's_sign": {"agree": 2, "disagree": 0}, "on_each_pair's_order": {"agree": 0, "disagree": 0, "too_close_to_tell": 1}, "mean_difference": 0.225, "mean_absolute_difference_as_percent_of_the_mean_size": 10.9, "mean_absolute_difference_in_changes_between_members_as_percent_of_their_mean_size": null}}}]}